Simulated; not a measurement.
{"formula": "V6FeCo", "space_group": "P4/mmm", "property": "orbital make-up of the electronic states", "method": {"name": "r²SCAN, with Löwdin's projections of the states", "program": "our DFT code", "known_error": "In our tests on 61 crystals, our DFT code and VASP agreed within 0.05 eV on a centre and 1 point on a share nine times in ten, but another choice of orbitals often changes a share by 10 to 60% of itself, and typically moves a centre by 0.1 eV, or by 0.3 for an early metal's d and 0.7 for a metal's p."}, "notes": ["Our DFT code projects the states on free atoms' orbitals, made orthogonal by Löwdin's method, and our own script averages over energy, so counts and shares are approximate.", "A shell's centre is the mean energy of the middle 80% of its filled states, over all its element's atoms, and its marks are the means around their 10% and 90% points. Its count includes its share of the bonds, so a formally empty shell has one too.", "Energies are from the Fermi level, and states are counted down to −12 eV, or −17 for V 3d. A shell may have gaps between its marks, so its centre is a mean and needn't be a level. Weight in a distant band can pull a mark far out, and the centre too.", "Densities of states are of both spins, and are converged to about 5%, except beside narrow peaks and in dips. Those at the Fermi level are averaged over about 0.1 eV, so beside a steep edge they take in its tail.", "The rest of the states lies in shells that aren't named, such as most elements' outer s, or in no orbital, as between the atoms. Most metals' empty p shells aren't projected on, so their neighbours' counts and shares take in part of that weight.", "The remaining notes are on the crystal's structure and ground state.", "r²SCAN puts the magnetic metals Cr, Fe and Co too low in energy beside many of their compounds, so one that has been made can seem unstable, most of all where that element is among its competing phases.", "r²SCAN can give a metal moments that are too large, or that the real one lacks, and can choose the wrong order."], "caution": "The crystal's structure or ground state is in some doubt; see the notes after the results.", "structure": {"cell": {"a": 4.127, "c": 5.838}, "sites": [["V", "1a", 0, 0, 0], ["V", "1d", 0.5, 0.5, 0.5], ["V", "4i", 0, 0.5, 0.2492], ["Fe", "1b", 0, 0, 0.5], ["Co", "1c", 0.5, 0.5, 0]], "relaxed_in": "r²SCAN", "starting_structure": "a calculated one from the Open Quantum Materials Database"}, "values": {"filled_shells": {"V 3d": {"electrons_per_atom": 4.0, "centre_eV": -1.76, "lower_mark_eV": -3.7, "upper_mark_eV": -0.5}, "Fe 3d": {"electrons_per_atom": 6.8, "centre_eV": -2.59, "lower_mark_eV": -3.8, "upper_mark_eV": -1.0}, "Co 3d": {"electrons_per_atom": 7.8, "centre_eV": -2.51, "lower_mark_eV": -3.6, "upper_mark_eV": -1.0}}, "states_at_the_fermi_level_per_eV_per_atom": 0.53, "mean_states_per_eV_per_atom_in_ranges_from_the_fermi_level": {"−1.5 to 0 eV": 1.33, "−0.3 to 0 eV": 0.57, "0 to 0.3 eV": 0.73, "0 to 1.5 eV": 1.17}, "shares_at_the_fermi_level_percent": {"V 3d": 71, "Fe 3d": 8, "Co 3d": 7, "the rest": 13}, "states_at_the_fermi_level_per_eV_per_atom_of_its_element": {"V 3d": 0.5, "Fe 3d": 0.35, "Co 3d": 0.31}}, "ground_state": {"method": "r²SCAN", "program": "our DFT code", "energy_above_hull_meV_per_atom": 55, "magnetic_order": "ferrimagnetic", "kind_of_order_is_decided_in_this_method": false}, "notes_on_the_results": {"notes": ["Within 1.5 eV of the Fermi level the density of states, per eV and atom and averaged over about 0.1 eV, is highest (1.85) at −1.05 eV. Within 1.5 eV of the Fermi level it is lowest (0.50) at −0.05 eV.", "The remaining notes are on the crystal's structure and ground state.", "Another structure of this formula, one built by analogy with a form of V₆FeNi, in space group Pm-3, lies 51 meV per atom below the crystal.", "The magnetic order is undecided, since the lowest states are too close to rank with confidence."]}, "run_times": {"this_property": ["Our DFT code, r²SCAN single point with density of states (8 atoms, 486 k-points, 2,816-point k-mesh for the density of states, spin-polarised): 51 s on 16 vCPUs (Intel Xeon)."]}}